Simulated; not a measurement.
{"formula": "Pb2EuI6", "space_group": "R-3m", "property": "band gap and magnetic moments under pressure", "method": {"name": "r²SCAN+rVV10, from cells of slightly less and more volume with the shape and atoms relaxed, at 0 K", "program": "dft", "known_error": "In our tests of r²SCAN on nine mostly stiff crystals without moments, the gap's dE/d ln V was on average 1.0 eV from the measured one and its dE/dP 7 meV per GPa, though a soft crystal's error per GPa can be many times that, and those tests say nothing of a magnet's slopes."}, "notes": ["Its molecules, chains or layers are only weakly bound to one another, so the modulus, and any slope per GPa, is rough.", "The remaining notes are on the crystal's structure and ground state.", "r²SCAN can make the volume of a compound of divalent Eu 5% too small.", "r²SCAN puts europium's filled 4f states too high, so the real gap may be much wider than r²SCAN's.", "With spin–orbit coupling a gap in r²SCAN+rVV10 is usually too narrow, so it needn't be nearer the real one than the gap without.", "r²SCAN+rVV10 can choose the wrong magnetic order, or give one to a crystal that really has none."], "caution": "Some of these results are doubtful; see the notes after them.", "structure": {"cell": {"a": 4.59, "c": 63.323}, "sites": [["Pb", "6c", 0, 0, 0.4447], ["Eu", "3a", 0, 0, 0], ["I", "6c", 0, 0, 0.0819], ["I", "6c", 0, 0, 0.1926], ["I", "6c", 0, 0, 0.3042]], "relaxed_in": "r²SCAN+rVV10", "starting_structure": "a calculated one, made by putting other elements into a structure from the Materials Project or the Crystallography Open Database and relaxing it with the learned potential PET-OMat"}, "values": {"gap_slope_with_pressure_meV_per_GPa": 102, "gap_slope_with_log_volume_eV": -1.38, "least_direct_gap_slope_with_log_volume_eV": -1.38, "log_moment_slope_with_log_volume": -0.01, "hydrostatic_bulk_modulus_GPa": 13.6}, "ground_state": {"method": "r²SCAN+rVV10", "program": "dft", "energy_above_hull_meV_per_atom": 4, "band_gap_eV": 0.44, "band_gap_with_spin_orbit_eV": 0.0, "magnetic_order": "ferromagnetic", "kind_of_order_is_decided_in_this_method": false}, "notes_on_the_results": {"notes": ["With 2% less and more volume (steps of 0.02 in ln V), and the shape and atoms relaxed, in the same magnetic order, the pressure changes by +0.30 and −0.25 GPa, which is a bulk modulus of 13.6 GPa. Each 1% of volume changes a by 0.25% and c by 0.49%.", "The r²SCAN+rVV10 gap changes by +27 meV when squeezed and by −28 meV when stretched, so dE/d ln V is −1.38 eV and dE/dP is 101.8 meV per GPa.", "The gap stays direct, so the least direct gap has nearly the same slope.", "The integral of the spin density's size, which is 0.80 μB per atom, changes by +0.01% when squeezed and by −0.01% when stretched, so d ln m/d ln V is −0.01. The net moment doesn't change.", "Spin–orbit coupling closes the gap in r²SCAN+rVV10, so these values, which leave it out, may be far off.", "The remaining notes are on the crystal's structure and ground state.", "The magnetic order is undecided, since the lowest states are too close to rank with confidence."]}, "run_times": {"this_property": ["r²SCAN+rVV10 relaxation in a fixed cell, 7 runs (9 atoms, 128 k-points, spin-polarised): from 12 s (1 step) to 35 s (4 steps) on 16 vCPUs (Intel Xeon), summing to 2.5 min.", "r²SCAN+rVV10 single point with band energies, 3 runs (9 atoms, 128 k-points, spin-polarised): from 14 s (bands at 15 k-points) to 23 s (bands at 16 k-points) on 16 vCPUs (Intel Xeon), summing to 59 s.", "Together these used 55 vCPU-minutes."]}}